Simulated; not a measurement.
{"formula": "SnP4O12", "space_group": "C2/c", "property": "Mössbauer parameters", "of": {"nucleus": "119Sn"}, "method": {"name": "r²SCAN", "program": "dft", "known_error": "In our tests its isomer shifts missed 27 measured ones by 0.12 mm/s on average, and its splittings were typically a quarter off, and too large for tin(II)."}, "notes": ["The parameters are for atoms at rest. Velocities are for the γ ray of 23.87 keV. The splitting has the sign of eQVzz, for the excited level's tabulated quadrupole moment Q of −132 mb (Stone, IAEA, INDC(NDS)-0833, 2021).", "The isomer shift is against CaSnO₃ or SnO₂, from the density at the nucleus by a straight line that is fitted to the measured shifts of 27 sites. How well it ranks similar crystals hasn't been tested.", "Spin–orbit coupling is left out, which can move the gradients at and beside Sn. In our tests it moved some heavy elements' by next to nothing, and Bi's in Bi₂Se₃ by over half.", "The remaining notes are on the crystal's structure and ground state.", "The gap in r²SCAN is typically 20 to 30% too narrow, by our tests."], "caution": "The crystal's structure or ground state is in some doubt; see the notes after the results.", "values": {"sites": {"Sn": {"isomer_shift_mm_per_s": -0.43, "quadrupole_splitting_mm_per_s": 0.63, "Vzz_1e21_V_per_m2": -7.65, "asymmetry": 0.06, "Vzz_axis": "towards a neighbouring O"}}}, "structure": {"cell": {"a": 12.106, "b": 8.291, "c": 10.261, "beta": 121.09}, "sites": [["Sn", "4e", 0, 0.055, 0.25], ["P", "8f", 0.002, 0.2635, 0.9736], ["P", "8f", 0.206, 0.4884, 0.1841], ["O", "8f", 0.0229, 0.2315, 0.3999], ["O", "8f", 0.0277, 0.1214, 0.904], ["O", "8f", 0.1086, 0.3655, 0.657], ["O", "8f", 0.1225, 0.3794, 0.0336], ["O", "8f", 0.1914, 0.0582, 0.3416], ["O", "8f", 0.2412, 0.408, 0.3263]], "relaxed_in": "r²SCAN", "starting_structure": "a calculated one from the Alexandria database"}, "ground_state": {"method": "r²SCAN", "program": "dft", "energy_above_hull_meV_per_atom": 20, "magnetic_order": "none"}, "notes_on_the_results": {"notes": ["By Löwdin's projections, Sn's valence shell holds 0.72 s and 1.34 p electrons, of which the p orbital along the axis of Vzz holds 0.46 electrons, and the two across it 0.44 each on average. These counts move charge from anions to cations, so they compare only between sites with like neighbours, and to about 0.03 electron. In our tests an imbalance of under 0.2 electron followed the gradient poorly. In a few test crystals an s electron was worth about +3.6 mm/s of shift, and a p electron −0.4.", "The remaining notes are on the crystal's structure and ground state.", "Only estimates put some other structures of this formula higher, so one may still be lower. They rest partly on a stored DFT result in the DFT code's r²SCAN+rVV10, shifted by a fit to the scale of the DFT code's r²SCAN, and partly on structures that a learned potential relaxed, and DFT didn't."]}, "run_times": {"this_property": ["r²SCAN single point with electric field gradients (34 atoms, 100 k-points): 13 s on 16 vCPUs (AMD EPYC).", "r²SCAN single point (34 atoms, 100 k-points): 21 s on 16 vCPUs (AMD EPYC).", "Together these used 9.1 vCPU-minutes."]}}